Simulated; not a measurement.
{"material": "amorphous Al₀.₇Si₀.₃O₁.₆₅ on 4H-SiC", "family": "amorphous insulators on GaN and silicon carbide", "design": {"channel": "4H-SiC", "host": "Al", "guest": "Si", "share": 0.3, "nitrogen": 0}, "what": "one periodic stack of amorphous Al₀.₇Si₀.₃O₁.₆₅ and 4H-SiC(0001), with two interfaces", "formula": "Al30C120H24O83Si133", "method": "Quenched from the melt with the learned potential PET-MAD, and partly relaxed in r²SCAN with the channel's inner planes held. The barriers use this stack's line-up, HSE06 edges for the channel, and dielectric-dependent PBE0 edges for the vibrating glass. The channel is two mirrored halves, whose backs are capped with hydrogen and face each other across a gap.", "check_against_measurements": {"summary": "Barriers for holes were compared with 18 photoemission values from three groups, mostly of simple oxides on GaN. A change of insulator within one group's values was 0.63 eV off, against 1.03 eV for predicting no change, but among the metal oxides alone it was hardly better than predicting no change. Barriers for electrons failed the same check (1.6 eV off, no better than no change), and oxynitrides, the interface's own dipole and the other properties are unchecked.", "properties": {"barrier for holes": {"bar": "missed, with an error in a change of 0.63 eV, where 0.5 was allowed and predicting no change gives 1.03", "least_change_taken_as_resolved": "0.65 eV"}}, "failed": {"barrier for electrons": "an error in a change of 1.63 eV, against a bar of 0.50 and 1.60 for predicting no change"}}, "caveats": ["The hybrid's gaps of these glasses can miss those of real films by about 2 eV either way. Silica's is 9.9 eV against a measured 8.9 (Afanas'ev and Stesmans, 2000), and MgO's barriers on GaN are 2.3 eV for holes and 0.1 for electrons, against a measured 1.2 and 2.8 (Supardan and colleagues, 2019)."], "caution": "Some of these results are doubtful; see the notes after them.", "against_photoemission": "This very pair wasn't compared. In the check's Al₂O₃ on 4H-SiC, the insulator's conduction edge over the channel's valence edge is 0.82 eV below one group's measured value, and the barrier for holes is 0.71 eV above one group's measured value. This design may miss by another amount.", "quench_ps": 13.8, "barriers_ev": {"electrons": 1.155, "holes": 3.577}, "r2scan_gap_at_one_k_point_ev": 2.693, "largest_force_left_ev_angstrom": 0.04, "structure_from_learned_potential": {"lattice_angstrom": [[9.228, 5.328, 0.0], [-9.228, 5.328, 0.0], [0.0, 0.0, 44.484]], "sites_fractional": [["Si", 0.9982, 0.4998, 0.6144], ["Si", 0.1611, 0.843, 0.6193], ["Si", 0.9969, 0.0022, 0.6156], ["Si", 0.1645, 0.3394, 0.6169], ["Si", 0.329, 0.6664, 0.6154], ["Si", 0.336, 0.1732, 0.6176], ["Si", 0.5005, 0.5071, 0.6168], ["Si", 0.6662, 0.8359, 0.615], ["Si", 0.5002, 0.0064, 0.6161], ["Si", 0.6704, 0.3374, 0.6158], ["Si", 0.8348, 0.6686, 0.6146], ["Si", 0.8327, 0.1653, 0.6166], ["C", 0.1644, 0.6722, 0.6037], ["C", 0.3309, 0.0036, 0.6031], ["C", 0.1671, 0.1711, 0.6035], ["C", 0.3327, 0.5024, 0.6015], ["C", 0.4975, 0.8348, 0.6026], ["C", 0.5024, 0.339, 0.6033], ["C", 0.6679, 0.6699, 0.6019], ["C", 0.831, 0.0004, 0.6011], ["C", 0.6681, 0.1704, 0.6019], ["C", 0.8343, 0.5022, 0.6006], ["C", 0.9983, 0.8366, 0.6015], ["C", 0.9975, 0.3339, 0.6016], ["Si", 0.1663, 0.6682, 0.56], ["Si", 0.3323, 0.0005, 0.5602], ["Si", 0.167, 0.1676, 0.5602], ["Si", 0.3332, 0.5001, 0.5594], ["Si", 0.4995, 0.8334, 0.5596], ["Si", 0.5002, 0.3341, 0.56], ["Si", 0.6669, 0.6673, 0.5593], ["Si", 0.8328, 0.9998, 0.5591], ["Si", 0.6672, 0.1676, 0.5596], ["Si", 0.8334, 0.4999, 0.5587], ["Si", 0.0, 0.834, 0.5594], ["Si", 0.9993, 0.3331, 0.5594], ["C", 0.1667, 0.5, 0.5454], ["C", 0.3333, 0.8333, 0.5454], ["C", 0.1667, 1.0, 0.5454], ["C", 0.3333, 0.3333, 0.5454], ["C", 0.5, 0.6667, 0.5454], ["C", 0.5, 0.1667, 0.5454], ["C", 0.6667, 0.5, 0.5454], ["C", 0.8333, 0.8333, 0.5454], ["C", 0.6667, 1.0, 0.5454], ["C", 0.8333, 0.3333, 0.5454], ["C", 0.0, 0.6667, 0.5454], ["C", 0.0, 0.1667, 0.5454], ["Si", 0.1667, 0.5, 0.5028], ["Si", 0.3333, 0.8333, 0.5028], ["Si", 0.1667, 1.0, 0.5028], ["Si", 0.3333, 0.3333, 0.5028], ["Si", 0.5, 0.6667, 0.5028], ["Si", 0.5, 0.1667, 0.5028], ["Si", 0.6667, 0.5, 0.5028], ["Si", 0.8333, 0.8333, 0.5028], ["Si", 0.6667, 1.0, 0.5028], ["Si", 0.8333, 0.3333, 0.5028], ["Si", 0.0, 0.6667, 0.5028], ["Si", 0.0, 0.1667, 0.5028], ["C", 0.1667, 0.6667, 0.4887], ["C", 0.3333, 0.0, 0.4887], ["C", 0.1667, 0.1667, 0.4887], ["C", 0.3333, 0.5, 0.4887], ["C", 0.5, 0.8333, 0.4887], ["C", 0.5, 0.3333, 0.4887], ["C", 0.6667, 0.6667, 0.4887], ["C", 0.8333, 0.0, 0.4887], ["C", 0.6667, 0.1667, 0.4887], ["C", 0.8333, 0.5, 0.4887], ["C", 0.0, 0.8333, 0.4887], ["C", 0.0, 0.3333, 0.4887], ["Si", 0.1667, 0.6667, 0.4462], ["Si", 0.3333, 0.0, 0.4462], ["Si", 0.1667, 0.1667, 0.4462], ["Si", 0.3333, 0.5, 0.4462], ["Si", 0.5, 0.8333, 0.4462], ["Si", 0.5, 0.3333, 0.4462], ["Si", 0.6667, 0.6667, 0.4462], ["Si", 0.8333, 0.0, 0.4462], ["Si", 0.6667, 0.1667, 0.4462], ["Si", 0.8333, 0.5, 0.4462], ["Si", 0.0, 0.8333, 0.4462], ["Si", 0.0, 0.3333, 0.4462], ["C", 1.0, 0.5, 0.4322], ["C", 0.1667, 0.8333, 0.4322], ["C", 0.0, 0.0, 0.4322], ["C", 0.1667, 0.3333, 0.4322], ["C", 0.3333, 0.6667, 0.4322], ["C", 0.3333, 0.1667, 0.4322], ["C", 0.5, 0.5, 0.4322], ["C", 0.6667, 0.8333, 0.4322], ["C", 0.5, 1.0, 0.4322], ["C", 0.6667, 0.3333, 0.4322], ["C", 0.8333, 0.6667, 0.4322], ["C", 0.8333, 0.1667, 0.4322], ["Si", 1.0, 0.5, 0.3896], ["Si", 0.1667, 0.8333, 0.3896], ["Si", 0.0, 0.0, 0.3896], ["Si", 0.1667, 0.3333, 0.3896], ["Si", 0.3333, 0.6667, 0.3896], ["Si", 0.3333, 0.1667, 0.3896], ["Si", 0.5, 0.5, 0.3896], ["Si", 0.6667, 0.8333, 0.3896], ["Si", 0.5, 1.0, 0.3896], ["Si", 0.6667, 0.3333, 0.3896], ["Si", 0.8333, 0.6667, 0.3896], ["Si", 0.8333, 0.1667, 0.3896], ["C", 0.1667, 0.6667, 0.3755], ["C", 0.3333, 0.0, 0.3755], ["C", 0.1667, 0.1667, 0.3755], ["C", 0.3333, 0.5, 0.3755], ["C", 0.5, 0.8333, 0.3755], ["C", 0.5, 0.3333, 0.3755], ["C", 0.6667, 0.6667, 0.3755], ["C", 0.8333, 0.0, 0.3755], ["C", 0.6667, 0.1667, 0.3755], ["C", 0.8333, 0.5, 0.3755], ["C", 0.0, 0.8333, 0.3755], ["C", 0.0, 0.3333, 0.3755], ["H", 0.1667, 0.6667, 0.3514], ["H", 0.3333, 0.0, 0.3514], ["H", 0.1667, 0.1667, 0.3514], ["H", 0.3333, 0.5, 0.3514], ["H", 0.5, 0.8333, 0.3514], ["H", 0.5, 0.3333, 0.3514], ["H", 0.6667, 0.6667, 0.3514], ["H", 0.8333, 0.0, 0.3514], ["H", 0.6667, 0.1667, 0.3514], ["H", 0.8333, 0.5, 0.3514], ["H", 0.0, 0.8333, 0.3514], ["H", 0.0, 0.3333, 0.3514], ["Si", 0.0003, 0.5029, 0.0023], ["Si", 0.167, 0.8385, 0.9996], ["Si", 0.9983, 0.0059, 0.9964], ["Si", 0.1669, 0.3369, 0.0009], ["Si", 0.3327, 0.6684, 0.0017], ["Si", 0.3399, 0.1669, 0.998], ["Si", 0.4985, 0.5007, 0.0008], ["Si", 0.6691, 0.83, 0.9999], ["Si", 0.4976, 0.997, 0.9984], ["Si", 0.6691, 0.3323, 0.9995], ["Si", 0.8313, 0.6617, 0.9992], ["Si", 0.834, 0.1681, 0.9993], ["C", 0.167, 0.671, 0.0151], ["C", 0.3351, 0.002, 0.0143], ["C", 0.1694, 0.168, 0.0112], ["C", 0.3326, 0.501, 0.0152], ["C", 0.5022, 0.8331, 0.0133], ["C", 0.5013, 0.3339, 0.0134], ["C", 0.6665, 0.6646, 0.0145], ["C", 0.834, 0.0013, 0.0132], ["C", 0.6662, 0.164, 0.0132], ["C", 0.833, 0.4982, 0.0147], ["C", 0.9972, 0.8367, 0.0119], ["C", 0.9993, 0.3333, 0.0148], ["Si", 0.1668, 0.6679, 0.057], ["Si", 0.3339, 0.0007, 0.0563], ["Si", 0.1671, 0.1662, 0.0556], ["Si", 0.3331, 0.5001, 0.0572], ["Si", 0.5006, 0.8336, 0.0563], ["Si", 0.5001, 0.333, 0.0562], ["Si", 0.6668, 0.6663, 0.0566], ["Si", 0.8337, 0.0001, 0.0561], ["Si", 0.6665, 0.1659, 0.056], ["Si", 0.833, 0.4996, 0.0568], ["Si", 0.9993, 0.8346, 0.0555], ["Si", 0.9995, 0.333, 0.0569], ["C", 0.1667, 0.5, 0.0706], ["C", 0.3333, 0.8333, 0.0706], ["C", 0.1667, 1.0, 0.0706], ["C", 0.3333, 0.3333, 0.0706], ["C", 0.5, 0.6667, 0.0706], ["C", 0.5, 0.1667, 0.0706], ["C", 0.6667, 0.5, 0.0706], ["C", 0.8333, 0.8333, 0.0706], ["C", 0.6667, 1.0, 0.0706], ["C", 0.8333, 0.3333, 0.0706], ["C", 0.0, 0.6667, 0.0706], ["C", 0.0, 0.1667, 0.0706], ["Si", 0.1667, 0.5, 0.1132], ["Si", 0.3333, 0.8333, 0.1132], ["Si", 0.1667, 1.0, 0.1132], ["Si", 0.3333, 0.3333, 0.1132], ["Si", 0.5, 0.6667, 0.1132], ["Si", 0.5, 0.1667, 0.1132], ["Si", 0.6667, 0.5, 0.1132], ["Si", 0.8333, 0.8333, 0.1132], ["Si", 0.6667, 1.0, 0.1132], ["Si", 0.8333, 0.3333, 0.1132], ["Si", 0.0, 0.6667, 0.1132], ["Si", 0.0, 0.1667, 0.1132], ["C", 0.1667, 0.6667, 0.1274], ["C", 0.3333, 0.0, 0.1274], ["C", 0.1667, 0.1667, 0.1274], ["C", 0.3333, 0.5, 0.1274], ["C", 0.5, 0.8333, 0.1274], ["C", 0.5, 0.3333, 0.1274], ["C", 0.6667, 0.6667, 0.1274], ["C", 0.8333, 0.0, 0.1274], ["C", 0.6667, 0.1667, 0.1274], ["C", 0.8333, 0.5, 0.1274], ["C", 0.0, 0.8333, 0.1274], ["C", 0.0, 0.3333, 0.1274], ["Si", 0.1667, 0.6667, 0.1698], ["Si", 0.3333, 0.0, 0.1698], ["Si", 0.1667, 0.1667, 0.1698], ["Si", 0.3333, 0.5, 0.1698], ["Si", 0.5, 0.8333, 0.1698], ["Si", 0.5, 0.3333, 0.1698], ["Si", 0.6667, 0.6667, 0.1698], ["Si", 0.8333, 0.0, 0.1698], ["Si", 0.6667, 0.1667, 0.1698], ["Si", 0.8333, 0.5, 0.1698], ["Si", 0.0, 0.8333, 0.1698], ["Si", 0.0, 0.3333, 0.1698], ["C", 1.0, 0.5, 0.1838], ["C", 0.1667, 0.8333, 0.1838], ["C", 0.0, 0.0, 0.1838], ["C", 0.1667, 0.3333, 0.1838], ["C", 0.3333, 0.6667, 0.1838], ["C", 0.3333, 0.1667, 0.1838], ["C", 0.5, 0.5, 0.1838], ["C", 0.6667, 0.8333, 0.1838], ["C", 0.5, 1.0, 0.1838], ["C", 0.6667, 0.3333, 0.1838], ["C", 0.8333, 0.6667, 0.1838], ["C", 0.8333, 0.1667, 0.1838], ["Si", 1.0, 0.5, 0.2264], ["Si", 0.1667, 0.8333, 0.2264], ["Si", 0.0, 0.0, 0.2264], ["Si", 0.1667, 0.3333, 0.2264], ["Si", 0.3333, 0.6667, 0.2264], ["Si", 0.3333, 0.1667, 0.2264], ["Si", 0.5, 0.5, 0.2264], ["Si", 0.6667, 0.8333, 0.2264], ["Si", 0.5, 1.0, 0.2264], ["Si", 0.6667, 0.3333, 0.2264], ["Si", 0.8333, 0.6667, 0.2264], ["Si", 0.8333, 0.1667, 0.2264], ["C", 0.1667, 0.6667, 0.2406], ["C", 0.3333, 0.0, 0.2406], ["C", 0.1667, 0.1667, 0.2406], ["C", 0.3333, 0.5, 0.2406], ["C", 0.5, 0.8333, 0.2406], ["C", 0.5, 0.3333, 0.2406], ["C", 0.6667, 0.6667, 0.2406], ["C", 0.8333, 0.0, 0.2406], ["C", 0.6667, 0.1667, 0.2406], ["C", 0.8333, 0.5, 0.2406], ["C", 0.0, 0.8333, 0.2406], ["C", 0.0, 0.3333, 0.2406], ["H", 0.1667, 0.6667, 0.2646], ["H", 0.3333, 0.0, 0.2646], ["H", 0.1667, 0.1667, 0.2646], ["H", 0.3333, 0.5, 0.2646], ["H", 0.5, 0.8333, 0.2646], ["H", 0.5, 0.3333, 0.2646], ["H", 0.6667, 0.6667, 0.2646], ["H", 0.8333, 0.0, 0.2646], ["H", 0.6667, 0.1667, 0.2646], ["H", 0.8333, 0.5, 0.2646], ["H", 0.0, 0.8333, 0.2646], ["H", 0.0, 0.3333, 0.2646], ["Al", 0.2034, 0.0255, 0.7429], ["O", 0.2934, 0.754, 0.7514], ["Si", 0.5507, 0.1121, 0.8827], ["O", 0.2862, 0.6254, 0.8079], ["O", 0.8599, 0.6833, 0.7659], ["O", 0.4946, 0.1913, 0.7055], ["Si", 0.9773, 0.1022, 0.7692], ["Al", 0.4527, 0.9294, 0.7693], ["O", 0.0359, 0.8149, 0.7195], ["O", 0.4794, 0.9831, 0.9621], ["O", 0.848, 0.1731, 0.962], ["O", 0.825, 0.0142, 0.7512], ["O", 0.0287, 0.4986, 0.8099], ["O", 0.9917, 0.0362, 0.9589], ["O", 0.801, 0.7492, 0.9134], ["Al", 0.0992, 0.6367, 0.9018], ["O", 0.36, 0.4105, 0.8127], ["O", 0.4825, 0.9373, 0.8703], ["Si", 0.8398, 0.5057, 0.6665], ["O", 0.0873, 0.2688, 0.7567], ["O", 0.1552, 0.5126, 0.9165], ["Al", 0.5127, 0.2123, 0.75], ["O", 0.1143, 0.7751, 0.796], ["O", 0.3252, 0.6524, 0.6534], ["O", 0.8542, 0.8122, 0.8238], ["O", 0.207, 0.1047, 0.8128], ["O", 0.1694, 0.4268, 0.7115], ["Al", 0.0513, 0.9218, 0.6816], ["Si", 0.5721, 0.1702, 0.8177], ["Al", 0.5251, 0.2665, 0.9389], ["O", 0.0337, 0.988, 0.7585], ["Al", 0.9032, 0.9926, 0.834], ["O", 0.1747, 0.6646, 0.864], ["O", 0.7003, 0.361, 0.6528], ["Si", 0.1978, 0.0899, 0.8489], ["Al", 0.7452, 0.104, 0.7337], ["O", 0.7752, 0.9758, 0.9179], ["O", 0.9792, 0.9939, 0.6522], ["Al", 0.1507, 0.6408, 0.784], ["O", 0.3313, 0.3932, 0.9144], ["O", 0.4979, 0.2321, 0.7947], ["O", 0.6795, 0.6873, 0.7352], ["Al", 0.2855, 0.852, 0.8713], ["Si", 0.3798, 0.411, 0.8496], ["O", 0.3747, 0.912, 0.7035], ["O", 0.6574, 0.8323, 0.6536], ["O", 0.6121, 0.5955, 0.7919], ["O", 0.5169, 0.9936, 0.8105], ["O", 0.5064, 0.5362, 0.6529], ["O", 0.8419, 0.6479, 0.6515], ["O", 0.0198, 0.5084, 0.9653], ["Al", 0.9388, 0.7216, 0.8044], ["O", 0.821, 0.6365, 0.964], ["O", 0.9884, 0.497, 0.6532], ["O", 0.157, 0.3626, 0.6524], ["O", 0.7426, 0.2601, 0.815], ["Si", 0.7009, 0.8043, 0.9278], ["O", 0.6806, 0.8196, 0.9637], ["Al", 0.0085, 0.6362, 0.7224], ["O", 0.4405, 0.7044, 0.7061], ["Si", 0.6834, 0.5705, 0.7612], ["Si", 0.4842, 0.509, 0.928], ["O", 0.1761, 0.8545, 0.9637], ["O", 0.0362, 0.5399, 0.7519], ["O", 0.715, 0.1879, 0.8923], ["O", 0.4822, 0.4987, 0.9644], ["O", 0.5296, 0.1837, 0.8522], ["Al", 0.3407, 0.2517, 0.7944], ["O", 0.5297, 0.8045, 0.7706], ["Si", 0.3625, 0.2136, 0.6902], ["O", 0.3493, 0.0193, 0.7582], ["O", 0.921, 0.5676, 0.9063], ["O", 0.6683, 0.3227, 0.9632], ["O", 0.1569, 0.6471, 0.6986], ["O", 0.3739, 0.358, 0.7028], ["O", 0.5662, 0.7456, 0.8289], ["O", 0.3108, 0.6491, 0.9646], ["O", 0.9497, 0.1071, 0.8036], ["O", 0.8157, 0.5621, 0.8263], ["O", 0.3106, 0.2304, 0.7549], ["Al", 0.8819, 0.8387, 0.7359], ["O", 0.1608, 0.3613, 0.9638], ["Al", 0.2786, 0.3677, 0.7344], ["Si", 0.3116, 0.7543, 0.7148], ["O", 0.4569, 0.115, 0.9119], ["Al", 0.6806, 0.6429, 0.8307], ["Al", 0.3273, 0.9522, 0.9406], ["O", 0.5373, 0.6746, 0.9174], ["Al", 0.1541, 0.5214, 0.8391], ["O", 0.3618, 0.1637, 0.9606], ["Al", 0.154, 0.4954, 0.6752], ["Al", 0.5322, 0.0514, 0.6891], ["Al", 0.0267, 0.38, 0.7376], ["Al", 0.8639, 0.1922, 0.8758], ["O", 0.6, 0.0984, 0.7531], ["O", 0.245, 0.8205, 0.9103], ["O", 0.9958, 0.2151, 0.908], ["O", 0.2308, 0.9663, 0.8591], ["Al", 0.5861, 0.9126, 0.839], ["O", 0.5096, 0.0226, 0.6515], ["O", 0.7706, 0.0267, 0.8516], ["O", 0.8553, 0.5273, 0.7016], ["O", 0.3196, 0.2491, 0.8623], ["O", 0.1401, 0.8602, 0.6551], ["O", 0.6734, 0.0118, 0.6995], ["Si", 0.1629, 0.5091, 0.9532], ["Al", 0.5183, 0.694, 0.7407], ["Al", 0.7999, 0.5939, 0.9261], ["O", 0.5477, 0.5179, 0.8561], ["O", 0.9652, 0.3672, 0.8584], ["Al", 0.4934, 0.678, 0.6687], ["O", 0.3893, 0.5282, 0.7566], ["O", 0.8855, 0.9169, 0.7002], ["Al", 0.1747, 0.371, 0.8987], ["O", 0.6241, 0.4097, 0.7506], ["O", 0.3508, 0.1894, 0.6543], ["O", 0.042, 0.0635, 0.86], ["O", 0.5975, 0.4461, 0.9205], ["O", 0.2484, 0.446, 0.8614], ["Al", 0.8683, 0.4243, 0.83], ["Si", 0.908, 0.1007, 0.9381], ["Al", 0.4482, 0.6279, 0.7962], ["O", 0.8347, 0.1438, 0.6524], ["O", 0.8618, 0.2759, 0.7232], ["O", 0.206, 0.073, 0.703], ["Al", 0.807, 0.9926, 0.6745]]}, "structure_after_r2scan": {"lattice_angstrom": [[9.228, 5.328, 0.0], [-9.228, 5.328, 0.0], [0.0, 0.0, 44.484]], "sites_fractional": [["Si", 0.999, 0.4981, 0.6145], ["Si", 0.1621, 0.8405, 0.6191], ["Si", 0.9976, 0.0002, 0.6155], ["Si", 0.1651, 0.3371, 0.6167], ["Si", 0.3298, 0.6646, 0.6155], ["Si", 0.3369, 0.171, 0.6174], ["Si", 0.5008, 0.5045, 0.6167], ["Si", 0.6669, 0.8338, 0.6149], ["Si", 0.501, 0.0044, 0.6162], ["Si", 0.6708, 0.3357, 0.6159], ["Si", 0.8352, 0.6664, 0.6147], ["Si", 0.8333, 0.1632, 0.6169], ["C", 0.1653, 0.6705, 0.6039], ["C", 0.332, 0.0019, 0.6031], ["C", 0.1677, 0.1691, 0.6036], ["C", 0.333, 0.5007, 0.6014], ["C", 0.4982, 0.8333, 0.6027], ["C", 0.5028, 0.3371, 0.6033], ["C", 0.6685, 0.668, 0.6019], ["C", 0.8319, 0.9987, 0.6012], ["C", 0.6688, 0.1688, 0.6022], ["C", 0.8349, 0.5005, 0.6007], ["C", 0.9987, 0.8347, 0.6016], ["C", 0.9978, 0.3321, 0.6017], ["Si", 0.1665, 0.6679, 0.56], ["Si", 0.3324, 0.0001, 0.5602], ["Si", 0.1671, 0.1672, 0.5602], ["Si", 0.3332, 0.4997, 0.5594], ["Si", 0.4995, 0.8331, 0.5596], ["Si", 0.5004, 0.3339, 0.56], ["Si", 0.6672, 0.667, 0.5594], ["Si", 0.8328, 0.9994, 0.5592], ["Si", 0.6674, 0.1674, 0.5597], ["Si", 0.8336, 0.4996, 0.5588], ["Si", 0.9999, 0.8336, 0.5595], ["Si", 0.9991, 0.3327, 0.5595], ["C", 0.1667, 0.5, 0.5454], ["C", 0.3333, 0.8333, 0.5454], ["C", 0.1667, 1.0, 0.5454], ["C", 0.3333, 0.3333, 0.5454], ["C", 0.5, 0.6667, 0.5454], ["C", 0.5, 0.1667, 0.5454], ["C", 0.6667, 0.5, 0.5454], ["C", 0.8333, 0.8333, 0.5454], ["C", 0.6667, 1.0, 0.5454], ["C", 0.8333, 0.3333, 0.5454], ["C", 0.0, 0.6667, 0.5454], ["C", 0.0, 0.1667, 0.5454], ["Si", 0.1667, 0.5, 0.5028], ["Si", 0.3333, 0.8333, 0.5028], ["Si", 0.1667, 1.0, 0.5028], ["Si", 0.3333, 0.3333, 0.5028], ["Si", 0.5, 0.6667, 0.5028], ["Si", 0.5, 0.1667, 0.5028], ["Si", 0.6667, 0.5, 0.5028], ["Si", 0.8333, 0.8333, 0.5028], ["Si", 0.6667, 1.0, 0.5028], ["Si", 0.8333, 0.3333, 0.5028], ["Si", 0.0, 0.6667, 0.5028], ["Si", 0.0, 0.1667, 0.5028], ["C", 0.1667, 0.6667, 0.4887], ["C", 0.3333, 0.0, 0.4887], ["C", 0.1667, 0.1667, 0.4887], ["C", 0.3333, 0.5, 0.4887], ["C", 0.5, 0.8333, 0.4887], ["C", 0.5, 0.3333, 0.4887], ["C", 0.6667, 0.6667, 0.4887], ["C", 0.8333, 0.0, 0.4887], ["C", 0.6667, 0.1667, 0.4887], ["C", 0.8333, 0.5, 0.4887], ["C", 0.0, 0.8333, 0.4887], ["C", 0.0, 0.3333, 0.4887], ["Si", 0.1667, 0.6667, 0.4462], ["Si", 0.3333, 0.0, 0.4462], ["Si", 0.1667, 0.1667, 0.4462], ["Si", 0.3333, 0.5, 0.4462], ["Si", 0.5, 0.8333, 0.4462], ["Si", 0.5, 0.3333, 0.4462], ["Si", 0.6667, 0.6667, 0.4462], ["Si", 0.8333, 0.0, 0.4462], ["Si", 0.6667, 0.1667, 0.4462], ["Si", 0.8333, 0.5, 0.4462], ["Si", 0.0, 0.8333, 0.4462], ["Si", 0.0, 0.3333, 0.4462], ["C", 1.0, 0.5, 0.4322], ["C", 0.1667, 0.8333, 0.4322], ["C", 0.0, 0.0, 0.4322], ["C", 0.1667, 0.3333, 0.4322], ["C", 0.3333, 0.6667, 0.4322], ["C", 0.3333, 0.1667, 0.4322], ["C", 0.5, 0.5, 0.4322], ["C", 0.6667, 0.8333, 0.4322], ["C", 0.5, 1.0, 0.4322], ["C", 0.6667, 0.3333, 0.4322], ["C", 0.8333, 0.6667, 0.4322], ["C", 0.8333, 0.1667, 0.4322], ["Si", 1.0, 0.5, 0.3896], ["Si", 0.1667, 0.8333, 0.3896], ["Si", 0.0, 0.0, 0.3896], ["Si", 0.1667, 0.3333, 0.3896], ["Si", 0.3333, 0.6667, 0.3896], ["Si", 0.3333, 0.1667, 0.3896], ["Si", 0.5, 0.5, 0.3896], ["Si", 0.6667, 0.8333, 0.3896], ["Si", 0.5, 1.0, 0.3896], ["Si", 0.6667, 0.3333, 0.3896], ["Si", 0.8333, 0.6667, 0.3896], ["Si", 0.8333, 0.1667, 0.3896], ["C", 0.1667, 0.6667, 0.3755], ["C", 0.3333, 0.0, 0.3755], ["C", 0.1667, 0.1667, 0.3755], ["C", 0.3333, 0.5, 0.3755], ["C", 0.5, 0.8333, 0.3755], ["C", 0.5, 0.3333, 0.3755], ["C", 0.6667, 0.6667, 0.3755], ["C", 0.8333, 0.0, 0.3755], ["C", 0.6667, 0.1667, 0.3755], ["C", 0.8333, 0.5, 0.3755], ["C", 0.0, 0.8333, 0.3755], ["C", 0.0, 0.3333, 0.3755], ["H", 0.1667, 0.6667, 0.3514], ["H", 0.3333, 0.0, 0.3514], ["H", 0.1667, 0.1667, 0.3514], ["H", 0.3333, 0.5, 0.3514], ["H", 0.5, 0.8333, 0.3514], ["H", 0.5, 0.3333, 0.3514], ["H", 0.6667, 0.6667, 0.3514], ["H", 0.8333, 0.0, 0.3514], ["H", 0.6667, 0.1667, 0.3514], ["H", 0.8333, 0.5, 0.3514], ["H", 0.0, 0.8333, 0.3514], ["H", 0.0, 0.3333, 0.3514], ["Si", 0.9997, 0.5008, 0.0022], ["Si", 0.1666, 0.8367, 0.9996], ["Si", 0.9976, 0.003, 0.997], ["Si", 0.1663, 0.3343, 0.0012], ["Si", 0.3317, 0.6658, 0.0017], ["Si", 0.3393, 0.1659, 0.9981], ["Si", 0.4982, 0.499, 0.001], ["Si", 0.6681, 0.8281, 0.0001], ["Si", 0.4969, 0.9949, 0.9988], ["Si", 0.6682, 0.3302, 0.9996], ["Si", 0.8308, 0.6598, 0.9993], ["Si", 0.8333, 0.1657, 0.9995], ["C", 0.1665, 0.6695, 0.015], ["C", 0.3343, 0.0004, 0.0143], ["C", 0.1686, 0.166, 0.0114], ["C", 0.3323, 0.4991, 0.0152], ["C", 0.5013, 0.8309, 0.0133], ["C", 0.5012, 0.3329, 0.0136], ["C", 0.6664, 0.6632, 0.0145], ["C", 0.8329, 0.9991, 0.0134], ["C", 0.6656, 0.1623, 0.0132], ["C", 0.8327, 0.4965, 0.0146], ["C", 0.9969, 0.8344, 0.012], ["C", 0.9985, 0.3314, 0.0148], ["Si", 0.1667, 0.6677, 0.0569], ["Si", 0.3338, 0.0005, 0.0563], ["Si", 0.1671, 0.166, 0.0557], ["Si", 0.3331, 0.4998, 0.0571], ["Si", 0.5002, 0.833, 0.0563], ["Si", 0.5001, 0.3329, 0.0562], ["Si", 0.6667, 0.6659, 0.0566], ["Si", 0.8334, 0.9997, 0.0561], ["Si", 0.6663, 0.1655, 0.056], ["Si", 0.8329, 0.4991, 0.0567], ["Si", 0.9991, 0.834, 0.0555], ["Si", 0.9992, 0.3326, 0.0569], ["C", 0.1667, 0.5, 0.0706], ["C", 0.3333, 0.8333, 0.0706], ["C", 0.1667, 1.0, 0.0706], ["C", 0.3333, 0.3333, 0.0706], ["C", 0.5, 0.6667, 0.0706], ["C", 0.5, 0.1667, 0.0706], ["C", 0.6667, 0.5, 0.0706], ["C", 0.8333, 0.8333, 0.0706], ["C", 0.6667, 1.0, 0.0706], ["C", 0.8333, 0.3333, 0.0706], ["C", 0.0, 0.6667, 0.0706], ["C", 0.0, 0.1667, 0.0706], ["Si", 0.1667, 0.5, 0.1132], ["Si", 0.3333, 0.8333, 0.1132], ["Si", 0.1667, 1.0, 0.1132], ["Si", 0.3333, 0.3333, 0.1132], ["Si", 0.5, 0.6667, 0.1132], ["Si", 0.5, 0.1667, 0.1132], ["Si", 0.6667, 0.5, 0.1132], ["Si", 0.8333, 0.8333, 0.1132], ["Si", 0.6667, 1.0, 0.1132], ["Si", 0.8333, 0.3333, 0.1132], ["Si", 0.0, 0.6667, 0.1132], ["Si", 0.0, 0.1667, 0.1132], ["C", 0.1667, 0.6667, 0.1274], ["C", 0.3333, 0.0, 0.1274], ["C", 0.1667, 0.1667, 0.1274], ["C", 0.3333, 0.5, 0.1274], ["C", 0.5, 0.8333, 0.1274], ["C", 0.5, 0.3333, 0.1274], ["C", 0.6667, 0.6667, 0.1274], ["C", 0.8333, 0.0, 0.1274], ["C", 0.6667, 0.1667, 0.1274], ["C", 0.8333, 0.5, 0.1274], ["C", 0.0, 0.8333, 0.1274], ["C", 0.0, 0.3333, 0.1274], ["Si", 0.1667, 0.6667, 0.1698], ["Si", 0.3333, 0.0, 0.1698], ["Si", 0.1667, 0.1667, 0.1698], ["Si", 0.3333, 0.5, 0.1698], ["Si", 0.5, 0.8333, 0.1698], ["Si", 0.5, 0.3333, 0.1698], ["Si", 0.6667, 0.6667, 0.1698], ["Si", 0.8333, 0.0, 0.1698], ["Si", 0.6667, 0.1667, 0.1698], ["Si", 0.8333, 0.5, 0.1698], ["Si", 0.0, 0.8333, 0.1698], ["Si", 0.0, 0.3333, 0.1698], ["C", 1.0, 0.5, 0.1838], ["C", 0.1667, 0.8333, 0.1838], ["C", 0.0, 0.0, 0.1838], ["C", 0.1667, 0.3333, 0.1838], ["C", 0.3333, 0.6667, 0.1838], ["C", 0.3333, 0.1667, 0.1838], ["C", 0.5, 0.5, 0.1838], ["C", 0.6667, 0.8333, 0.1838], ["C", 0.5, 1.0, 0.1838], ["C", 0.6667, 0.3333, 0.1838], ["C", 0.8333, 0.6667, 0.1838], ["C", 0.8333, 0.1667, 0.1838], ["Si", 1.0, 0.5, 0.2264], ["Si", 0.1667, 0.8333, 0.2264], ["Si", 0.0, 0.0, 0.2264], ["Si", 0.1667, 0.3333, 0.2264], ["Si", 0.3333, 0.6667, 0.2264], ["Si", 0.3333, 0.1667, 0.2264], ["Si", 0.5, 0.5, 0.2264], ["Si", 0.6667, 0.8333, 0.2264], ["Si", 0.5, 1.0, 0.2264], ["Si", 0.6667, 0.3333, 0.2264], ["Si", 0.8333, 0.6667, 0.2264], ["Si", 0.8333, 0.1667, 0.2264], ["C", 0.1667, 0.6667, 0.2406], ["C", 0.3333, 0.0, 0.2406], ["C", 0.1667, 0.1667, 0.2406], ["C", 0.3333, 0.5, 0.2406], ["C", 0.5, 0.8333, 0.2406], ["C", 0.5, 0.3333, 0.2406], ["C", 0.6667, 0.6667, 0.2406], ["C", 0.8333, 0.0, 0.2406], ["C", 0.6667, 0.1667, 0.2406], ["C", 0.8333, 0.5, 0.2406], ["C", 0.0, 0.8333, 0.2406], ["C", 0.0, 0.3333, 0.2406], ["H", 0.1667, 0.6667, 0.2646], ["H", 0.3333, 0.0, 0.2646], ["H", 0.1667, 0.1667, 0.2646], ["H", 0.3333, 0.5, 0.2646], ["H", 0.5, 0.8333, 0.2646], ["H", 0.5, 0.3333, 0.2646], ["H", 0.6667, 0.6667, 0.2646], ["H", 0.8333, 0.0, 0.2646], ["H", 0.6667, 0.1667, 0.2646], ["H", 0.8333, 0.5, 0.2646], ["H", 0.0, 0.8333, 0.2646], ["H", 0.0, 0.3333, 0.2646], ["Al", 0.2025, 0.0079, 0.7421], ["O", 0.2964, 0.7434, 0.7517], ["Si", 0.5502, 0.1016, 0.8829], ["O", 0.289, 0.6139, 0.808], ["O", 0.8637, 0.6725, 0.7663], ["O", 0.4958, 0.1811, 0.7054], ["Si", 0.9812, 0.0932, 0.7696], ["Al", 0.4553, 0.919, 0.7693], ["O", 0.0449, 0.8107, 0.7208], ["O", 0.479, 0.9791, 0.9624], ["O", 0.8466, 0.1675, 0.9621], ["O", 0.8285, 0.0055, 0.7515], ["O", 0.0309, 0.4835, 0.81], ["O", 0.9902, 0.0301, 0.9593], ["O", 0.7979, 0.7429, 0.9135], ["Al", 0.0972, 0.6265, 0.9017], ["O", 0.3613, 0.3965, 0.813], ["O", 0.4846, 0.9264, 0.8705], ["Si", 0.8414, 0.5034, 0.6666], ["O", 0.0918, 0.2597, 0.7572], ["O", 0.1521, 0.5027, 0.9165], ["Al", 0.5117, 0.2007, 0.7502], ["O", 0.1158, 0.7613, 0.7969], ["O", 0.3276, 0.6494, 0.6536], ["O", 0.8556, 0.7994, 0.8245], ["O", 0.2113, 0.0917, 0.8136], ["O", 0.1741, 0.4183, 0.7117], ["Al", 0.054, 0.9176, 0.681], ["Si", 0.5731, 0.1579, 0.8177], ["Al", 0.5235, 0.2593, 0.9391], ["O", 0.0376, 0.9799, 0.7588], ["Al", 0.9053, 0.9801, 0.8345], ["O", 0.1752, 0.653, 0.864], ["O", 0.701, 0.3593, 0.653], ["Si", 0.2005, 0.0783, 0.8497], ["Al", 0.7479, 0.0945, 0.7339], ["O", 0.7743, 0.9703, 0.918], ["O", 0.9796, 0.9903, 0.6523], ["Al", 0.1528, 0.6285, 0.7845], ["O", 0.3317, 0.3873, 0.9146], ["O", 0.4994, 0.2198, 0.7948], ["O", 0.6842, 0.6782, 0.7358], ["Al", 0.2877, 0.8394, 0.8717], ["Si", 0.3803, 0.3985, 0.8499], ["O", 0.3805, 0.9025, 0.704], ["O", 0.6594, 0.8286, 0.6535], ["O", 0.6152, 0.5842, 0.7922], ["O", 0.5183, 0.9816, 0.8107], ["O", 0.5067, 0.5317, 0.6528], ["O", 0.8431, 0.6457, 0.6517], ["O", 0.0193, 0.5044, 0.9651], ["Al", 0.9408, 0.7093, 0.8052], ["O", 0.8209, 0.6342, 0.964], ["O", 0.9891, 0.4945, 0.6533], ["O", 0.1586, 0.3584, 0.6524], ["O", 0.7438, 0.2472, 0.8154], ["Si", 0.6985, 0.7987, 0.9282], ["O", 0.6789, 0.817, 0.9638], ["Al", 0.012, 0.6291, 0.723], ["O", 0.4438, 0.695, 0.7064], ["Si", 0.6874, 0.5597, 0.7615], ["Si", 0.484, 0.5037, 0.9284], ["O", 0.1756, 0.8525, 0.9635], ["O", 0.0396, 0.5304, 0.7521], ["O", 0.7149, 0.1777, 0.892], ["O", 0.4822, 0.4968, 0.9646], ["O", 0.5289, 0.1714, 0.8522], ["Al", 0.3413, 0.2378, 0.7946], ["O", 0.5336, 0.7949, 0.7706], ["Si", 0.3656, 0.2055, 0.69], ["O", 0.35, 0.0072, 0.7583], ["O", 0.9199, 0.5642, 0.9058], ["O", 0.6674, 0.3188, 0.9633], ["O", 0.1599, 0.6387, 0.6992], ["O", 0.3785, 0.3498, 0.703], ["O", 0.5679, 0.734, 0.829], ["O", 0.3082, 0.6447, 0.9645], ["O", 0.9532, 0.095, 0.8041], ["O", 0.8181, 0.5488, 0.8265], ["O", 0.3153, 0.2199, 0.7549], ["Al", 0.8855, 0.8315, 0.7362], ["O", 0.1603, 0.3569, 0.964], ["Al", 0.2835, 0.3579, 0.7346], ["Si", 0.3154, 0.7445, 0.7152], ["O", 0.4569, 0.1057, 0.912], ["Al", 0.6817, 0.6307, 0.8311], ["Al", 0.3272, 0.9408, 0.9406], ["O", 0.535, 0.6692, 0.9175], ["Al", 0.1564, 0.5099, 0.8392], ["O", 0.362, 0.1646, 0.9609], ["Al", 0.1576, 0.4898, 0.6753], ["Al", 0.5355, 0.043, 0.6891], ["Al", 0.0315, 0.3709, 0.7378], ["Al", 0.8639, 0.1803, 0.8762], ["O", 0.6017, 0.0882, 0.753], ["O", 0.247, 0.8077, 0.9105], ["O", 0.9961, 0.2059, 0.9083], ["O", 0.233, 0.9551, 0.8606], ["Al", 0.5884, 0.9012, 0.8393], ["O", 0.5096, 0.0173, 0.6517], ["O", 0.7723, 0.0149, 0.8519], ["O", 0.8594, 0.5247, 0.7017], ["O", 0.3211, 0.2378, 0.8631], ["O", 0.1413, 0.8559, 0.655], ["O", 0.6771, 0.0038, 0.6996], ["Si", 0.1615, 0.5032, 0.9533], ["Al", 0.5226, 0.684, 0.7408], ["Al", 0.7993, 0.589, 0.9264], ["O", 0.5483, 0.5064, 0.8563], ["O", 0.9654, 0.3555, 0.8589], ["Al", 0.496, 0.6739, 0.6684], ["O", 0.3941, 0.5186, 0.7568], ["O", 0.8897, 0.9084, 0.7004], ["Al", 0.1743, 0.3623, 0.8991], ["O", 0.6276, 0.3987, 0.7509], ["O", 0.3526, 0.1847, 0.6541], ["O", 0.0439, 0.0506, 0.8606], ["O", 0.5968, 0.4405, 0.9208], ["O", 0.2485, 0.4336, 0.8615], ["Al", 0.8707, 0.4112, 0.8302], ["Si", 0.9067, 0.0938, 0.9386], ["Al", 0.4514, 0.6173, 0.7964], ["O", 0.8363, 0.1398, 0.6527], ["O", 0.8661, 0.2662, 0.7239], ["O", 0.2088, 0.0652, 0.7027], ["Al", 0.8119, 0.9875, 0.674]]}, "definitions": "The barrier for holes is the channel's valence edge less the insulator's, and that for electrons is the insulator's conduction edge less the channel's. By our own rule, the glass's valence edge passes over one filled level for every 20 anions, which in oxides usually puts it 0.2 to 0.7 eV under the highest, and with nitrogen can put it further. Its conduction edge passes over up to as many empty levels that are spread over fewer than ten atoms.", "notes_on_the_results": {"known_limit": "Against 12 measured cases on GaN and SiC, ten of this method's conduction edges were within about 0.8 eV, as often high as low. MgO's was about 3 eV too low, and that of an oxide of Al and Ti 1.5 eV too high. So a change in the barrier for electrons between insulators was no better than predicting none. "}, "run_times": ["r²SCAN and HSE06 on the channel's crystal (8 atoms): 8 s on 16 vCPUs (Intel Xeon).", "melt, quench and vibrations of the glass with PET-MAD, 6 runs (122 atoms): 1,939 to 2,261 s each on 4 vCPUs (AMD EPYC, Intel Xeon).", "r²SCAN relaxation of the glass in the DFT code, 6 runs (122 atoms): 97 to 336 s each on 16 vCPUs (AMD EPYC, Intel Xeon).", "levels of the glass in the DFT code, once with HSE06 and twice with dielectric-dependent PBE0, 6 runs (122 atoms): 254 to 381 s each on 16 vCPUs (Intel Xeon).", "melt and quench of the insulator on the channel with PET-MAD, 10 runs (294 atoms): 681 to 2,397 s each on 16 vCPUs (AMD EPYC, Intel Xeon).", "r²SCAN relaxation of the stack in the DFT code, 10 runs (390 atoms): 151 to 297 s each on 16 vCPUs (AMD EPYC, Intel Xeon)."]}